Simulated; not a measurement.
{"formula": "Ca5YPt6", "space_group": "Cmmm", "property": "optical response and colour of a metal", "method": {"name": "r²SCAN", "program": "dft", "known_error": "In our tests on 21 metals, its reflectance near 633 nm missed the measured one by 4 percentage points in the median, but by 19 to 28 in copper, TiN and AuAl₂, and in an earlier test by 38 in VN."}, "notes": ["The spectrum is that of independent particles, without local fields or spin–orbit coupling. The free electrons' damping isn't calculated, but taken as 0.1 eV. The transitions between bands are smeared by 0.1 eV, and their lifetimes, which would smooth peaks and dips, are left out.", "A reflectance is a flat surface's at normal incidence, and the colour is that of its mirror reflection in daylight. They and ε are means over polarisations. The film is free-standing and has that mean ε, and the sunlight is AM1.5G. The sphere is far smaller than the wavelength, and a value for a range is a mean over photon energy.", "The lowest plasmon is taken as the first energy at which ε₁ rises through zero with an ε₂ under 2, or under 5 if that zero is sharp. The strongest peak of energy loss can lie far higher. Over 8 eV ε₁ often grazes zero, so the plasmon can be many eV wide, and another zero could have counted. Its energy hasn't been tested against measurement."], "structure": {"cell": {"a": 4.904, "b": 14.717, "c": 6.954}, "sites": [["Ca", "2a", 0, 0, 0], ["Ca", "4i", 0, 0.3337, 0], ["Ca", "4j", 0, 0.3292, 0.5], ["Y", "2d", 0, 0, 0.5], ["Pt", "4l", 0, 0.5, 0.2645], ["Pt", "8n", 0, 0.1612, 0.2523]], "relaxed_in": "r²SCAN", "starting_structure": "a calculated one from the Alexandria database"}, "values": {"unscreened_plasma_energy_of_free_electrons_eV": 4.44, "least_unscreened_plasma_energy_over_polarisations_eV": 4.34, "polarisation_of_plasmon_and_onset": "none, as they are those of the mean ε", "lowest_plasmon_eV": 10.67, "interband_onset_eV": null, "reflectance_percent": {"450 nm": 57, "550 nm": 70, "633 nm": 76, "650 nm": 77}, "permittivity_at_633_nm": {"ε1": -17, "ε2": 13}, "interband_ε2": {"0.5 eV": 25, "0.75 eV": 39, "1 eV": 55, "1.25 eV": 45, "1.5 eV": 35, "2 eV": 12, "3 eV": 5.1, "5 eV": 5.2}, "plasmonic_quality_−ε1/ε2_at_633_nm": 1.3, "colour_CIELAB": {"L*": 87, "a*": 1, "b*": 11, "C*": 11}, "sunlight_absorbed_by_an_opaque_piece_percent": 32, "daylight_through_a_10_nm_film_percent": 36, "width_of_hyperbolic_range_eV": 0.0, "absorption_of_a_small_sphere_in_water_um2_per_um3": {"400 to 700 nm": 30, "700 to 1350 nm": 3.3}, "mean_interband_ε2_from_800_to_2500_nm": 42}, "ground_state": {"method": "r²SCAN", "program": "dft", "energy_above_hull_meV_per_atom": 27, "magnetic_order": "none"}, "notes_on_the_results": {"notes": ["The free electrons' plasma energy is 4.44 eV (4.6 along a, 4.3 along b and 4.4 along c). The mean ε₁ first rises through zero at 0.66 eV, but with an ε₂ of 36 that is too damped to count as a plasmon. The lowest zero that is sharp, or has little loss, is the plasmon at 10.67 eV.", "Up to 8 eV, the mean ε₂ of the transitions between bands has local peaks of 58 at 1.0 eV and 8.0 at 5.6 eV. It is already over 1 at 0.3 eV, the lowest energy that is looked at, so no onset is given. A clear window, in which it stays under 1 just above the plasmon, is looked for only where the plasmon lies under 5 eV.", "Between 0.5 and 5 eV, a small sphere of it in water absorbs with its most prominent peak at 3.07 eV, where its cross-section for each volume is 61 μm² per μm³ and ε is −2.5 + 5.1i. The sphere's plasmon needs ε₁ near −3.5 and a small ε₂.", "From 5.81 eV to 6.01 eV, ε₁ is negative for one polarisation and positive for another, and that is the widest of several such stretches. But to count as hyperbolic it has to be larger in size than ε₂ in both, and no such range is 0.05 eV wide. Within that stretch it comes nearest at 5.96 eV, where ε is −0.34 + 7.1i along a, −0.29 + 6.7i along b and 0.37 + 7.2i along c."]}, "run_times": {"this_property": ["r²SCAN single point with independent-particle optics (12 atoms, 270 k-points, 135-point k-mesh for the optics, 219 bands, k·p interpolation between the k-points): 3.6 min on 4 vCPUs (AMD EPYC)."]}}